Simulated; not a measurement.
{"subject": "Diffusion of one Sb adatom on W(100)", "series": ["Adatoms on W(100), in which the adatom changes", "Sb adatoms on metals' bcc (100) faces, in which the substrate's metal changes"], "substrate": "The cell has W₉₆ and one adatom, in 12.65 × 12.65 Å at 90°, and is 23.4 Å high. It was cut from the bcc crystal (a = 3.162 Å in r²SCAN+rVV10), and its lowest 32 atoms are held. The clean slab was relaxed in each semilocal method, also from one random shake, after which it distorted by up to 0.27 Å in r²SCAN+rVV10 (which lowers the cell by 1.60 eV). Each method keeps its own lowest structure, and the others' began from r²SCAN+rVV10's. No other reconstruction was tried, whatever the real face does.", "method": {"r²SCAN+rVV10": "Plane-wave PAW in the DFT code, with a cutoff of 450 eV (the middle of a smooth one), 3 × 3 k-points centred on Γ, Gaussian smearing of 0.15 eV extrapolated to zero, and a dipole correction. Sites and saddles were run without spin, unless a test of each found a lower magnetic state. Each site and saddle is converged to 0.03 eV/Å on DFT's own forces, and each saddle's DFT curvature along its path is negative or nearly zero, unless a doubt says otherwise. Forces had an SCF tolerance of 1e-6 eV an atom, which is looser than the default. Each energy had the default, and the program's search for lower electronic states. In a magnetic slab that search keeps the order of the slab's moments.", "PBEsol": "Converged in the same way at its own lattice constant (-0.2%), with a cutoff of 420 eV. Its points began at r²SCAN+rVV10's, and it had no search of its own for other sites or paths.", "RPBE": "Converged in the same way at its own lattice constant (+1.1%), with a cutoff of 420 eV. Its points began at r²SCAN+rVV10's, and it had no search of its own for other sites or paths.", "search": "The learned potential PET-MAD-S v1.6.0 and then PET-OMat-S v1.0.0, corrected to this case's 15 r²SCAN+rVV10 points, proposed the structures. From 9 unlike places it found 1 site and traced 2 paths between sites, and 3 exchanges with one surface atom, of which DFT followed the lowest if it came within about 0.6 eV of the hops. Every energy here is DFT's, but which sites a saddle joins, and the stability of each point in other directions, rest on that corrected potential. An exchange that DFT didn't follow can still end far below the adatom's lowest site.", "left_out": "The energies have no zero-point or thermal part, and no spin–orbit coupling. The cell is neutral, and the surface has no defects but those named."}, "known_errors": ["Against 87 measured barriers on flat faces, mostly of metals, r²SCAN+rVV10's median error is 26% (0.08 eV), more often too high than too low, which misses our mark of 20%. Between cases that share an adatom or a substrate and differ by over 0.1 eV, it has the right order in 169 of 186 pairs, with a mean error of 47% of the mean difference. The measurements have errors too, and those of different laboratories sometimes differ severalfold. On the 67 that all three have, the median errors are 25% in r²SCAN+rVV10, 26% in PBEsol and 19% in RPBE.", "Against 26 measured adsorption energies of metal atoms, nearly all on metals, r²SCAN+rVV10's median error is 26% (0.53 eV; always guessing the measured median gives 15%), and it binds too strongly in 21. That misses our mark of 10%.", "A harder search from other starts, begun on another potential, was made for 24 random cases of this sort. It changed none of 31 barriers by over 0.03 eV, and 2 more had a value in only one of the searches. Rearranged structures are only met by chance, and it met one over 0.1 eV below the usual search's lowest in 1 of those cases. In one its lowest site was 1.6 eV (20%) higher.", "In 15 random cases on flat metals, two more layers with a finer k-mesh and more vacuum changed barriers by a mean of 0.01 eV (2% of their mean size) and at most 0.03 eV, and adsorption energies by a mean of 0.04 eV (1% or less of their mean size) and at most 0.14 eV. In 1 case the larger cell gave no barrier. In one more the two cells' lowest sites were unlike structures, 2.8 eV apart.", "In 11 random cases on flat metals, a wider cell changed barriers by a mean of 0.01 eV (3% of their mean size) and at most 0.07 eV, and adsorption energies by a mean of 0.04 eV (1% of their mean size) and at most 0.11 eV. In one more the two cells' lowest sites were unlike structures, 1.1 eV apart."], "meanings": "An adsorption energy is from the clean slab and the free atom, and is negative where the atom binds. A barrier for hopping is the highest saddle on the lowest route that was found from the adatom's lowest site to a copy of it, less that site's energy. A structure counts as rearranged, and not as a site, if an atom of the slab has left its place, or if the adatom lies over 2 Å below where it would touch the slab from above (by covalent radii).", "doubts": ["Some of these results are doubtful; see the notes after them."], "energies_eV": {"barrier for hopping, in the easiest direction": {"r²SCAN+rVV10": 1.254, "PBEsol": 1.236, "RPBE": 1.041}, "barrier for hopping, in any other direction": {"r²SCAN+rVV10": 1.464, "PBEsol": 1.465, "RPBE": 1.214}, "adsorption energy": {"r²SCAN+rVV10": -5.637, "PBEsol": -5.723, "RPBE": -4.707}}, "agreement_between_methods": ["The barrier for hopping spans 0.213 eV among these 3 methods, or 18% of their mean size.", "The adsorption energy spans 1.016 eV among these 3 methods, or 19% of their mean size.", "They agree on the sign of each energy that more than one of them gives."], "rates_per_second": {"about": "At 25, 100, 250 and 400 °C, for crossing one copy of that saddle from the site that its barrier counts from, by transition-state theory with no tunnelling or recrossing. Every method takes r²SCAN+rVV10's prefactors, which treat the adatom alone, on a held slab, as a quantum harmonic oscillator. The prefactors haven't been checked against measurements, and an error of 0.1 eV in a barrier changes a rate 49-fold at 25 °C and 5.6-fold at 400 °C.", "hopping, in the easiest direction": {"prefactor": "4.0e12, 4.0e12, 3.9e12, 3.9e12 (from vibrations of 3.5, 3.6 and 4.1 THz at the site, and 3.0 and 4.4 THz across the saddle)", "r²SCAN+rVV10": "2.5e-9, 4.6e-5, 3.3e0, 1.6e3", "PBEsol": "5.1e-9, 8.0e-5, 4.9e0, 2.2e3", "RPBE": "1.0e-5, 3.4e-2, 3.7e2, 6.3e4", "fastest_over_slowest": "4.0e3, 7.5e2, 1.1e2, 39"}, "hopping, in any other direction": {"prefactor": "3.8e12, 3.8e12, 3.8e12, 3.8e12 (from vibrations of 3.5, 3.6 and 4.1 THz at the site, and 2.8 and 4.9 THz across the saddle)", "r²SCAN+rVV10": "6.9e-13, 6.5e-8, 3.0e-2, 4.2e1", "PBEsol": "6.6e-13, 6.3e-8, 2.9e-2, 4.1e1", "RPBE": "1.2e-8, 1.5e-4, 7.7e0, 3.1e3", "fastest_over_slowest": "1.7e4, 2.5e3, 2.6e2, 76"}}, "routes_in_r²SCAN+rVV10": {"barrier for hopping, in the easiest direction": "On the corrected potential the route has 2 moves, of 3.0 and 3.0 Å, and advances by (-3.2, -3.2) Å.", "barrier for hopping, in any other direction": "On the corrected potential the route has 2 moves, of 3.0 and 3.3 Å, and advances by (-6.3, 0.0) Å."}, "sites_and_saddles_in_r²SCAN+rVV10": {"lowest site": {"place": "a fourfold hollow", "nearest_neighbours_A": "1 W at 2.81, 1 W at 2.82, 2 W at 2.83, 1 W at 3.05", "height_over_the_clean_slab's_outermost_atom_A": 1.61, "most_displaced_atom_of_the_slab": "W, by 0.20 Å", "adatom's_Bader_charge_e": -0.59, "adatom's_Hirshfeld_moment_muB": 0.0, "cell's_moment_muB": 0.51, "change_in_the_work_function_eV": -0.04, "atoms_around_the_adatom_A": "Sb 0.00 0.00 0.00; W 1.65 -1.65 -1.57; W -1.62 1.63 -1.64; W -1.84 -1.43 -1.60; W 1.43 1.84 -1.60; W -0.08 0.08 -3.05"}, "saddle of the hop in the easiest direction": {"energy_over_the_lowest_site_eV": 1.254, "place": "a bridge", "nearest_neighbours_A": "2 W at 2.71", "height_over_the_clean_slab's_outermost_atom_A": 2.15, "most_displaced_atom_of_the_slab": "W, by 0.08 Å", "adatom's_Bader_charge_e": -0.42, "adatom's_Hirshfeld_moment_muB": 0.01, "cell's_moment_muB": 13.53, "change_in_the_work_function_eV": 0.1, "adatom's_rough_share_of_the_motion_along_the_path": 0.97, "atoms_around_the_adatom_A": "Sb 0.00 0.00 0.00; W -1.70 0.17 -2.11; W 1.70 -0.17 -2.11; W -1.38 2.91 -2.13; W 1.38 -2.91 -2.13; W -0.03 -1.56 -3.67; W 0.03 1.56 -3.67"}, "saddle of the hop in another direction": {"energy_over_the_lowest_site_eV": 1.464, "place": "a bridge", "nearest_neighbours_A": "2 W at 2.69", "height_over_the_clean_slab's_outermost_atom_A": 2.3, "most_displaced_atom_of_the_slab": "W, by 0.10 Å", "adatom's_Bader_charge_e": -0.4, "adatom's_Hirshfeld_moment_muB": 0.0, "cell's_moment_muB": 0.33, "change_in_the_work_function_eV": 0.13, "adatom's_rough_share_of_the_motion_along_the_path": 0.99, "atoms_around_the_adatom_A": "Sb 0.00 0.00 0.00; W 1.47 0.20 -2.24; W -1.48 -0.20 -2.24; W 0.02 -1.59 -3.77; W -0.02 1.59 -3.77; W 1.79 2.94 -2.28; W -1.79 -2.94 -2.28"}}, "clean_surface": {"work_function_eV": {"r²SCAN+rVV10": 4.43, "PBEsol": 4.42, "RPBE": 4.17}, "top_layer's_d_band_centre_from_the_Fermi_level_eV": {"r²SCAN+rVV10": {"W": 0.11}}, "largest_Hirshfeld_moment_of_an_atom_muB": {"r²SCAN+rVV10": 0.47, "PBEsol": 0.0, "RPBE": 0.0}}, "free_atom": {"moment_muB": {"r²SCAN+rVV10": 3.0, "PBEsol": 3.0, "RPBE": 3.0}}, "notes_on_the_results": {"doubts": ["For the clean slab, the program warned in r²SCAN+rVV10 that a lower electronic state was seen but not reached.", "The clean slab is magnetic in r²SCAN+rVV10 (up to 0.47 μB on an atom), but not in PBEsol and RPBE. That magnetism may be an error of the functional, which its values then carry."]}, "run_times": ["r²SCAN+rVV10 relaxation of a bulk metal in the DFT code (1 atoms): 9 s on 8 vCPUs (AMD EPYC).", "r²SCAN+rVV10 relaxation of a clean slab (96 atoms): 1,709 s on 16 vCPUs (AMD EPYC).", "search for sites and paths on the learned potential PET-MAD-S v1.6.0 (97 atoms): 224 s on 8 vCPUs (Intel Xeon).", "r²SCAN+rVV10 single points that steer the search in the DFT code, 2 runs (97 atoms): 136 to 441 s each on 16 vCPUs (AMD EPYC 9755, Intel Xeon).", "search for sites and paths on the learned potential PET-OMat-S v1.0.0, corrected to the DFT points so far, 2 runs (97 atoms): 287 to 423 s each on 8 vCPUs (AMD EPYC).", "r²SCAN+rVV10 points that settle a minimum, and its search for lower states, in the DFT code (97 atoms): 9,698 s on 16 vCPUs (Intel Xeon).", "r²SCAN+rVV10 points that settle a saddle, and its search for lower states, in the DFT code, 2 runs (97 atoms): 7,445 to 9,528 s each on 16 vCPUs (AMD EPYC, Intel Xeon).", "r²SCAN+rVV10 single point of a clean slab, with the search for lower states, in the DFT code (96 atoms): 4,902 s on 16 vCPUs (AMD EPYC).", "r²SCAN+rVV10 states of a free atom in the DFT code (1 atoms): 40 s on 8 vCPUs (AMD EPYC).", "r²SCAN+rVV10 single points for the adatom's vibrations in the DFT code, 3 runs (97 atoms): 1,216 to 1,740 s each on 16 vCPUs (Intel Xeon).", "PBEsol relaxation of a bulk metal in the DFT code (1 atoms): 8 s on 8 vCPUs (AMD EPYC).", "PBEsol relaxation of a clean slab, 2 runs (96 atoms): 51 to 537 s each on 16 vCPUs (AMD EPYC).", "PBEsol single point of a clean slab, with the search for lower states, in the DFT code (96 atoms): 509 s on 16 vCPUs (AMD EPYC).", "PBEsol states of a free atom in the DFT code (1 atoms): 12 s on 8 vCPUs (AMD EPYC).", "PBEsol points that settle a minimum, and its search for lower states, in the DFT code (97 atoms): 795 s on 16 vCPUs (AMD EPYC).", "PBEsol points that settle a saddle, and its search for lower states, in the DFT code, 2 runs (97 atoms): 878 to 1,711 s each on 16 vCPUs (AMD EPYC, Intel Xeon).", "RPBE relaxation of a bulk metal in the DFT code (1 atoms): 7 s on 8 vCPUs (AMD EPYC).", "RPBE relaxation of a clean slab, 2 runs (96 atoms): 40 to 506 s each on 16 vCPUs (AMD EPYC).", "RPBE single point of a clean slab, with the search for lower states, in the DFT code (96 atoms): 444 s on 16 vCPUs (AMD EPYC).", "RPBE states of a free atom in the DFT code (1 atoms): 14 s on 8 vCPUs (AMD EPYC).", "RPBE points that settle a minimum, and its search for lower states, in the DFT code (97 atoms): 561 s on 16 vCPUs (AMD EPYC).", "RPBE points that settle a saddle, and its search for lower states, in the DFT code, 2 runs (97 atoms): 661 to 794 s each on 16 vCPUs (AMD EPYC)."]}